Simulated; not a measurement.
{"formula": "YSeF", "space_group": "P2_1/m", "property": "elastic stiffness", "method": {"name": "r²SCAN, from the stresses under strains of about 1% with the atoms relaxed, at 0 K", "program": "dft", "known_error": "In our tests of r²SCAN on semiconductors and insulators without moments, the bulk modulus was typically 6% from the measured one (167 crystals), and the shear modulus 4%, mostly too high (57)."}, "notes": ["The constants are the independent ones, in Voigt's notation, with x along a and y in the plane of a and b.", "The first three moduli are a polycrystal's, as Hill's means of Reuss's and Voigt's bounds, and they give the sound speeds and the Debye temperature. The hydrostatic bulk modulus is a single crystal's, in the limit of zero pressure. The minimum conductivity is Cahill's estimate of what vibrations alone would carry in the same solid fully disordered, at high temperature, and isn't the crystal's.", "An elastically stable crystal can still have unstable vibrations.", "The remaining notes are on the crystal's structure and ground state.", "The gap in r²SCAN is typically 20 to 30% too narrow, by our tests."], "structure": {"cell": {"a": 9.982, "b": 4.086, "c": 13.033, "beta": 104.73}, "sites": [["Y", "2e", 0.0389, 0.25, 0.3799], ["Y", "2e", 0.377, 0.25, 0.8864], ["Y", "2e", 0.5443, 0.25, 0.3726], ["Y", "2e", 0.8831, 0.25, 0.8609], ["Se", "2e", 0.1602, 0.25, 0.9885], ["Se", "2e", 0.3289, 0.25, 0.4819], ["Se", "2e", 0.5868, 0.25, 0.7708], ["Se", "2e", 0.7579, 0.25, 0.2642], ["F", "2e", 0.0859, 0.25, 0.2062], ["F", "2e", 0.5503, 0.25, 0.0444], ["F", "2e", 0.9128, 0.25, 0.6935], ["F", "2e", 1.0189, 0.25, 0.5501]], "relaxed_in": "r²SCAN", "starting_structure": "a calculated one from the Materials Project"}, "values": {"bulk_modulus_GPa": 73.8, "shear_modulus_GPa": 30.0, "young_modulus_GPa": 79.3, "poisson_ratio": 0.32, "elastically_stable": true, "elastic_constants_GPa": {"C11": 116, "C12": 36.9, "C13": 70.2, "C22": 137, "C23": 46.1, "C33": 106, "C44": 38.0, "C55": 39.8, "C66": 17.6, "C15": 8.0, "C25": 2.7, "C35": -4.2, "C46": -2.0}, "density_g_per_cm3": 4.83, "hydrostatic_bulk_modulus_GPa": 73.7, "bulk_modulus_bounds_GPa": [73.7, 73.9], "shear_modulus_bounds_GPa": [27.3, 32.8], "universal_anisotropy_index": 1.0, "bulk_over_shear_modulus": 2.46, "young_moduli_along_x_y_z_GPa": [66.6, 116, 57.1], "linear_compressibilities_along_x_y_z_per_TPa": [4.54, 4.64, 4.37], "longitudinal_sound_speed_km_per_s": 4.86, "transverse_sound_speed_km_per_s": 2.49, "mean_sound_speed_km_per_s": 2.79, "debye_temperature_K": 299, "minimum_lattice_thermal_conductivity_W_per_m_K": 0.71}, "ground_state": {"method": "r²SCAN", "program": "dft", "energy_above_hull_meV_per_atom": 12, "magnetic_order": "none"}, "run_times": {"this_property": ["r²SCAN relaxation in a fixed cell for the elastic constants, 9 runs (24 atoms, 36 k-points): from 17 s (3 steps) to 48 s (6 steps) on 16 vCPUs (AMD EPYC), summing to 4.4 min."]}}